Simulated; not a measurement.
{"formula": "LiPbF3", "space_group": "R3c", "property": "refractive index and optical absorption", "method": {"name": "r²SCAN with spin–orbit coupling, by independent particles, with the shift that would give HSE06's gap without the coupling, and without excitons, local fields or phonons", "program": "dft", "known_error": "In our tests it missed 15 measured gaps of compounds of Tl, Pb or Bi by 0.4 eV on average, mostly too low, and eight refractive indices were 4% too high."}, "notes": ["Each transition is smeared by 0.1 eV, which limits how well an onset is placed.", "In our tests on five halides of Tl or Pb, HSE06's gap with the coupling was 0.4 to 1.0 eV narrower than the measured one.", "The remaining notes are on the crystal's structure and ground state.", "Without spin–orbit coupling, the gap in r²SCAN of a halide of Tl or Pb is typically about 10% too narrow.", "With spin–orbit coupling a gap in r²SCAN is usually too narrow, so it needn't be nearer the real one than the gap without."], "structure": {"cell": {"a": 5.564, "c": 13.733}, "sites": [["Li", "6a", 0, 0, 0], ["Pb", "6a", 0, 0, 0.2305], ["F", "18b", 0.0104, 0.4652, 0.2617]], "relaxed_in": "r²SCAN", "starting_structure": "a calculated one, made by putting other elements into a structure from the Materials Project or the Crystallography Open Database and relaxing it with the learned potential PET-OMat"}, "values": {"refractive_index_at_long_wavelengths": 1.82, "electronic_permittivity": 3.3, "refractive_index_at_589_nm": 1.85, "birefringence_at_long_wavelengths": 0.003, "birefringence_at_589_nm": 0.004, "abbe_number": 32, "onset_of_direct_absorption_at_1_per_μm_eV": 5.29, "onset_above_band_gap_eV": 0.0, "onset_of_direct_absorption_at_10_per_μm_eV": 5.41, "direct_absorption_at_589_nm_per_μm": 0, "efficiency_of_an_ideal_solar_cell_0.5_μm_thick_by_direct_absorption_percent": 0.0}, "ground_state": {"method": "r²SCAN", "program": "dft", "energy_above_hull_meV_per_atom": 10, "magnetic_order": "none"}, "notes_on_the_results": {"notes": ["Every transition is moved up by 0.82 eV, which without the coupling would make the least direct gap 5.67 eV, as in HSE06. The coupling narrows r²SCAN's least direct gap by 0.38 eV, to 4.47 eV, which the shift makes 5.29 eV. It narrows r²SCAN's band gap by 0.39 eV, and the same change turns the 5.67 eV in HSE06 into 5.29 eV.", "Up to 12 eV, the mean ε₂, smoothed by 0.1 eV, has peaks of 4.7 at 6.3 eV, 4.9 at 8.1 eV and 6.5 at 9.5 eV.", "Without the coupling, by the same functional and shift, absorption would reach 1 per μm at 5.67 eV, which is at its band gap of 5.67 eV; the index at 589 nm would be 1.82; the Abbe number would be 37.6; a film's efficiency would be 0.0%."]}, "run_times": {"this_property": ["HSE06 single point with band energies (10 atoms, 50 k-points, bands at 2 k-points): 11 s on 16 vCPUs (AMD EPYC).", "r²SCAN+SOC single point with band energies (10 atoms, 4×4×4 k-mesh, with a search for the band edges over many further k-points): 8 s on 16 vCPUs (AMD EPYC).", "r²SCAN+SOC single point with independent-particle optics (10 atoms, 5×5×5 k-mesh, 25×25×25 k-mesh for the optics, 134 bands): 7.3 min on 16 vCPUs (AMD EPYC).", "r²SCAN single point with independent-particle optics (10 atoms, 5×5×5 k-mesh, 25×25×25 k-mesh for the optics, 67 bands): 1.7 min on 16 vCPUs (AMD EPYC).", "r²SCAN single point with independent-particle optics (10 atoms, 5×5×5 k-mesh, 67 bands, k·p interpolation between the k-points): 20 s on 4 vCPUs (Intel Xeon).", "Together these used 2.5 vCPU-hours."]}}